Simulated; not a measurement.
{"formula": "BN", "space_group": "F-43m", "property": "point defect", "of": {"defect": "N vacancy"}, "method": {"name": "DD-RSH-CAM supercell at one k-point, with the atoms relaxed from where r²SCAN left them after a search in PBEsol, and corrected for its size, with r²SCAN's changes of energy in a larger supercell of 280 atoms", "program": "VASP 6.6.1, with our DFT code for the band gap and the permittivities, and pydefect 0.10.1 for the correction", "known_error": "Seven anion vacancies' levels were 0.2 eV from measured ones on average; those tests had no larger supercell and no relaxation in the hybrid."}, "notes": ["The remaining notes are on the crystal's structure and ground state.", "The measured crystal that matches it was made under high pressure, and may be only metastable at normal pressure.", "A real form can lie above another if it is made at high pressure or temperature. DFT can also misrank two forms, as r²SCAN puts rutile above anatase, and hcp Co above bcc.", "The gap in r²SCAN is typically 20 to 30% too narrow, by our tests."], "caution": "Some of these results are doubtful; see the notes after them.", "values": {"host_band_gap_eV": 6.56, "stable_charges": [3, 2, 1, -3], "further_charges_may_be_stable": true, "transition_levels": [{"charges": "+3/+2", "above_valence_band_eV": 1.0, "below_conduction_band_eV": 5.56}, {"charges": "+2/+1", "above_valence_band_eV": 1.2, "below_conduction_band_eV": 5.36}, {"charges": "+1/-3", "above_valence_band_eV": 5.06, "below_conduction_band_eV": 1.5}]}, "structure": {"cell": {"a": 3.61}, "sites": [["B", "4a", 0, 0, 0], ["N", "4c", 0.25, 0.25, 0.25]], "relaxed_in": "r²SCAN", "starting_structure": "a measured one from the Crystallography Open Database"}, "ground_state": {"method": "r²SCAN", "program": "our DFT code", "energy_above_hull_meV_per_atom": 59, "magnetic_order": "none"}, "notes_on_the_results": {"notes": ["Charges from +3 to −3 were calculated, in a supercell of 128 atoms whose images lie 10.2 Å apart. There, at one mean-value k-point, away from Γ, VASP relaxed 20 defect structures with PBEsol, and then, with r²SCAN, the best at each charge that the defect held. A relaxation stops, often at its first step in the second functional, once it is predicted to gain under 4 meV more in the first or 8 meV in the second, and that gain is counted. One that runs out of steps may have up to 50 meV left. The size correction (after Kumagai and Oba) uses a static permittivity of 6.9.", "VASP then relaxed the perfect cell and seven of the defect's structures in DD-RSH-CAM, on the same lattice. The perfect cell's atoms hardly moved. The valence-band top is the perfect cell's highest level, moved by r²SCAN's step from its k-point to the true top, and the gap of 6.6 eV is DD-RSH-CAM's by our DFT code. DD-RSH-CAM's share of exact exchange falls from 100% at short range to 22% at long range, which is the inverse of the crystal's electronic permittivity, and is half way between at 0.3 Å.", "With r²SCAN, VASP also relaxed the states that are stable or nearly so in a larger supercell, of 280 atoms whose images lie 13.0 Å apart, and corrected them likewise. That changed their energies by −0.30 eV at +3, −0.12 eV at +2, −0.03 eV at +1, +0.03 eV at 0, −0.02 eV at −1, +0.05 eV at −2 and −0.09 eV at −3. DD-RSH-CAM wasn't run in that cell, and its energies at those charges are given the same changes. A still larger cell might move a level by up to as much again, either way.", "As the Fermi level rises through the gap, the defect's charge goes from +3 to +2, then +1, then −3. (+3/+2) lies 1.00 eV above the valence-band top and 5.56 eV below the conduction-band bottom. (+2/+1) lies 1.20 eV above the valence-band top and 5.36 eV below the conduction-band bottom. (+1/−3) lies 5.06 eV above the valence-band top and 1.50 eV below the conduction-band bottom. It takes more than one electron at once (negative U), and there the charge 0 lies 0.18 eV higher, −1 lies 0.43 eV higher and −2 lies 0.59 eV higher.", "Counting from the valence-band top, the study from r²SCAN's energies, in HSE06's gap of 5.8 eV, has (+3/+2) at 0.50 eV; (+2/+1) at 0.77 eV; (+1/−3) at 4.56 eV. That puts (+3/+2) 5.29 eV, (+2/+1) 5.02 eV and (+1/−3) 1.23 eV below HSE06's conduction-band bottom.", "At a charge of +3, its 4 nearest B (at first 1.56 Å away) move about 0.35 Å outwards. At a charge of +2, with one unpaired electron and 62% of the atoms' spin on four B, its 4 nearest B (at first 1.56 Å away) move about 0.25 Å outwards. At a charge of +1, its 4 nearest B (at first 1.56 Å away) move about 0.1 Å outwards. At a charge of −3, one B atom nearby moves 1.6 Å, into the empty site, and then has 3 B at 1.61 Å.", "The defect's own relaxation in DD-RSH-CAM gained 0.02 eV at +3, 0.01 eV at +2, 0.01 eV at +1, 0.01 eV at 0, 0.02 eV at −1, 0.02 eV at −2 and 0.02 eV at −3.", "The following capture's numbers are only for information, and aren't settled, since one of its two states isn't counted as stable. At a charge of 0 the defect can capture a hole from the valence-band top, which frees 5.24 eV. The atoms then move, by 1.0 amu^½ Å in mass-weighted distance, and give 0.98 eV to phonons, so the emission peaks at 4.25 eV. Of that relaxation, 0.19 eV is the correction for the cell's size, mostly for the ions' polarisation beyond it. The motion and its forces are only those within the cell. By the forces that set off that motion, the phonons' mean energy is 107 meV, and so the Huang–Rhys factor is 9.2. That makes the band 0.76 eV wide at half its height in the cold, and 0.78 eV at 300 K. The two states' parabolas cross 4.6 eV up, which is the classical barrier to capture without light. Any error in DD-RSH-CAM's gap passes into these energies. This capture is at the level (+1/0), 5.24 eV above the valence-band top and 1.32 eV below the conduction-band bottom. That isn't among the levels above, since the state at a charge of 0 misses being stable by 0.18 eV where it comes nearest. In that state, with one unpaired electron and 58% of the atoms' spin on two B, its 4 nearest B (at first 1.56 Å away) move about 0.05 Å outwards.", "At a charge of −3 it has in effect become B on N's site beside a vacancy of B. No barrier to that change was calculated, so a plain vacancy may persist, with other levels. Only the nearest neighbours are listed, so longer bonds may be left out.", "The study in r²SCAN has these doubts, which the hybrid hasn't tested. With the Fermi level at the conduction-band bottom, B on N's site and a distant vacancy of B together cost 1.1 eV less, so there this vacancy may turn into such a pair.", "The charge +2 is stable by only 0.10 eV, which is within this method's error, so it may not be stable at all.", "The remaining notes are on the crystal's structure and ground state.", "The crystal lies 59 meV per atom above another structure of this formula, a measured one (COD 9008997) in space group P6_3/mmc, whose strongest bonds, judged by their lengths, form layers."]}, "run_times": {"this_property": ["Our DFT code, r²SCAN DFPT permittivity and Born charges with their ground state (2 atoms, 9×9×9 k-mesh, 9×9×9 k-mesh for the density and further k-points of its own for the field's response): 4 s on 4 vCPUs (AMD EPYC).", "Our DFT code, RPA@r²SCAN dielectric matrix at one q-point with its ground state (2 atoms, 3×3×3 k-mesh, 106 empty bands, 150 eV screening cutoff): 1 s on 4 vCPUs (AMD EPYC).", "Our DFT code, DD-RSH-CAM single point (2 atoms, 432 k-points): 3 s on 16 vCPUs (AMD EPYC).", "Our DFT code, DD-RSH-CAM's screened stand-in single point with band energies (2 atoms, 432 k-points, bands at 1 k-point): 5 s on 16 vCPUs (AMD EPYC).", "Our DFT code, r²SCAN single point (2 atoms, 9×9×9 k-mesh): 5 s on 4 vCPUs (AMD EPYC).", "Our DFT code, HSE06 single point with band energies (2 atoms, 432 k-points, bands at 1 k-point): 8 s on 16 vCPUs (AMD EPYC).", "Our DFT code, r²SCAN single point with band energies (2 atoms, 11×11×11 k-mesh, bands at 4 k-points): 2 s on 4 vCPUs (Intel Xeon 6975P-C).", "Our DFT code, r²SCAN DFPT Γ-point phonons, permittivity and Born charges with their ground state (2 atoms, 9×9×9 k-mesh, 9×9×9 k-mesh for the density and further k-points of its own for the field's response): 5 s on 4 vCPUs (Intel Xeon 6975P-C).", "pydefect, finite-size charge corrections, 37 runs: 2 to 4 s each on 4 vCPUs, summing to 87 s.", "Its runs, timed or not, include those on the perfect crystal, and the semilocal search for the defect's structures."]}}